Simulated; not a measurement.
{"formula": "BaPt2Ga4", "space_group": "Immm", "property": "electron–phonon coupling and superconductivity", "method": {"name": "Harmonic phonons and their coupling to the electrons by linear response in r²SCAN, without spin–orbit coupling, and then the isotropic Eliashberg equations, with an assumed μ* of 0.13, the conventional value (arXiv:cond-mat/9604124), which we take at the phonons' root mean square energy", "program": "dft", "known_error": "In our tests on 39 superconductors it gave 0.3 to 5.5 times the measured transition temperature, and typically 1.3 times, on 20 its λ was typically 1.5 times the value inferred from experiment, and a few metals that hardly superconduct, or don't, got transitions of up to 12 K."}, "notes": ["The mesh of phonons stands for a supercell 11 Å wide. The electrons' smearing of 0.4 eV, with which the phonons were calculated, can hide a weak charge-density wave. For the sums over the Fermi surface, the phonons and their coupling were interpolated onto a much denser mesh.", "Spin–orbit coupling is left out, which may matter with Pt.", "A transition temperature of zero means that none was found down to 0.1 K.", "Our own script gets the gap at 0 K, which is Δ and not 2Δ, from the isotropic transition by Mitrović's fit, the coherence length from that gap, and the penetration depth from λ and the plasma energy, as means over directions for a crystal without defects."], "caution": "Some of these results are doubtful; see the notes after them.", "structure": {"cell": {"a": 4.44, "b": 6.908, "c": 8.781}, "sites": [["Ba", "2a", 0, 0, 0], ["Pt", "4j", 0.5, 0, 0.3245], ["Ga", "8l", 0, 0.1977, 0.3521]], "relaxed_in": "r²SCAN", "starting_structure": "a calculated one from the Alexandria database"}, "values": {"electron_phonon_coupling_lambda": 0.39, "lambda_by_the_element_that_moves": {"Ba": 0.05, "Pt": 0.15, "Ga": 0.19}, "three_lowest_branches_share_of_lambda_percent": 32, "most_strongly_coupled_share_of_the_zone_that_gives_half_of_lambda_percent": 46, "superconducting_temperature_K": 0.19, "superconducting_temperature_at_other_mu_star_K": {"0.10": 0.46, "0.16": 0}, "superconducting_temperature_anisotropic_K": 0.21, "superconducting_temperature_by_mcmillans_formula_K": 0.22, "superconducting_temperature_by_allen_and_dynes_formula_K": 0.23, "superconducting_gap_meV": 0.029, "london_penetration_depth_nm": 45, "coherence_length_nm": 4000, "sommerfeld_coefficient_with_phonon_enhancement_mJ_per_K2_per_mol_of_formula_units": 7.7, "states_of_both_spins_at_fermi_level_per_eV_per_atom": 0.33, "plasma_energy_eV": 5.1, "root_mean_square_fermi_speed_1e6_m_per_s": 0.76, "coupling_weighted_logarithmic_mean_phonon_energy_meV": 12, "coupling_weighted_root_mean_square_phonon_energy_meV": 15, "lambda_times_mean_square_phonon_energy_meV2": 89, "phonon_energy_below_which_half_of_lambda_lies_meV": 12, "highest_phonon_energy_meV": 26}, "ground_state": {"method": "r²SCAN", "program": "dft", "energy_above_hull_meV_per_atom": 15, "magnetic_order": "none"}, "notes_on_the_results": {"notes": ["The anisotropic transition temperature is from equations that let the gap vary over the Fermi surface, and follow the density of states away from the Fermi level. At a quarter of that temperature, the middle 90% of the states at the Fermi level have gaps of 0.023 to 0.041 meV, a spread of 57% of their mean. With a transition under 1 K, that spread is unsure, and isn't among the values.", "With an eighth of the points on the mesh for the Fermi surface, λ comes out within 1%, and the transition within 0.1 K. The full mesh's density of states is within 3% of the converged one. The phonons' own mesh wasn't refined. At q = (0, 0.5, 0.5) and q = (0.5, 0.5, 0) in the reciprocal axes of the cell that is given, where a distortion would double the primitive cell, the phonons are merely interpolated, so an instability there could be missed.", "The remaining notes are on the crystal's structure and ground state.", "The crystal lies 15 meV per atom above another structure of this formula, one built by analogy with a form of NdPt₂Ga₄, in space group Pnma."]}, "run_times": {"this_property": ["r²SCAN single point, 2 runs (7 atoms): 6 s (72 k-points) and 21 s (720 k-points) on 4 vCPUs (Intel Xeon).", "r²SCAN relaxation (7 atoms, 288 k-points, 2 steps): 20 s on 16 vCPUs (Intel Xeon).", "r²SCAN DFPT electron–phonon coupling with its ground state, Boltzmann resistivity and Eliashberg equations (7 atoms, 432 k-points, 16-point q-mesh, 8,192-point fine k- and q-mesh): 46 min on 60 vCPUs (AMD EPYC).", "Together these used 46 vCPU-hours."]}}